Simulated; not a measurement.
{"formula": "BaCoRhO6", "space_group": "P1", "property": "effective masses", "method": {"name": "r²SCAN+U without spin–orbit coupling or phonons, as the bare bands' conductivity masses, averaged over each edge's carriers at 300 K", "program": "The DFT code and BoltzTraP2 26.3.1"}, "notes": ["A carrier's mass is the harmonic mean over directions.", "The distance to the next band is the least at one k-point, among the states within 0.1 eV of the edge.", "The moments are held in their order, which a real crystal may have lost at 300 K. Another order, even of nearly the same energy, can halve or double a heavy mass.", "Values are capped at 50 mₑ. A heavier mass is only rough, and the interpolation's noise can make it far too light.", "These masses can depend strongly on the U, and with the same U two codes differed by a quarter in one of our tests. Real carriers in such a crystal may hop as small polarons, which are left out.", "The remaining notes are on the crystal's structure and ground state.", "The crystal's structure is within 0.1 Å of space group P312.", "r²SCAN+U can choose the wrong magnetic order, or give one to a crystal that really has none.", "With a U, an order of the d orbitals can distort a crystal far more than it really does."], "caution": "Some of these results are doubtful; see the notes after them.", "structure": {"cell": {"a": 4.994, "b": 5.038, "c": 5.786, "alpha": 89.84, "beta": 89.55, "gamma": 60.61}, "sites": [["Ba", "1a", 0, 0, 0], ["Co", "1a", 0.3301, 0.3272, 0.5013], ["Rh", "1a", 0.6652, 0.6685, 0.5013], ["O", "1a", 0.0071, 0.6154, 0.3177], ["O", "1a", 0.0115, 0.3771, 0.6843], ["O", "1a", 0.3742, 0.0157, 0.3205], ["O", "1a", 0.3749, 0.6124, 0.6815], ["O", "1a", 0.6132, 0.0041, 0.687], ["O", "1a", 0.6191, 0.3737, 0.323]], "relaxed_in": "r²SCAN+U (U = 2.3 eV on Co)", "starting_structure": "a calculated one from the Alexandria database"}, "values": {"electron_mass_mₑ": 6.2, "electron_masses_by_direction_mₑ": {"at 8° from the normal to the ab plane": 2.7, "at 8° from a": 8.7, "normal to the ac plane": "over 50"}, "electron_density_of_states_mass_mₑ": 6.4, "effective_density_of_conduction_states_at_300_K_per_cm3": 4.1e+20, "distance_to_the_next_conduction_band_of_its_spin_eV": 0.22, "hole_mass_mₑ": 7.5, "hole_masses_by_direction_mₑ": {"at 14° from the normal to the bc plane": 5.2, "at 13° from b": 7.3, "at 18° from c": 14}, "hole_density_of_states_mass_mₑ": 9.9, "effective_density_of_valence_states_at_300_K_per_cm3": 7.8e+20, "distance_to_the_next_valence_band_of_its_spin_eV": 0.05}, "ground_state": {"method": "r²SCAN+U", "program": "dft", "energy_above_hull_meV_per_atom": 93, "magnetic_order": "antiferromagnetic"}, "notes_on_the_results": {"notes": ["Electrons: 2.71 mₑ at 8° from the normal to the ab plane, 8.66 at 8° from a and 270 normal to the ac plane, with a harmonic mean of 6.15. Their density-of-states mass, with all bands and valleys, is 6.39 mₑ. At the edge's own wavevector, the next band of its spin lies 0.33 eV higher. Among the states within 0.1 eV of the edge, that vertical distance falls to about 0.22 eV.", "The gap of these bands, 0.46 eV, is well under HSE06's, 1.41, but HSE06 can overstate the gaps of such compounds, so either may be the nearer.", "The real crystal may be a metal, without these band edges.", "The magnetic cell is twice as large as the crystal's primitive cell. That folds the bands, so the next band can be the same one, brought from another wavevector.", "The remaining notes are on the crystal's structure and ground state.", "The crystal's relaxation began in space group P312 with 9 atoms in the primitive cell, and didn't keep that symmetry.", "The crystal has moments on Rh, which has no U, and in our tests on such compounds the gap in r²SCAN+U was typically a third of HSE06's.", "The ground state leaves out spin–orbit coupling, which is strong on Rh, and can change or remove the moments, and with them the order and any gap."], "on_the_method": {"known_error": "We have no test on magnets or on bands as narrow as its electrons' and holes', whose masses depend strongly on the functional and the U, and whose real carriers often hop as small polarons."}}, "run_times": {"this_property": ["r²SCAN+U single point with band energies, 5 runs (18 atoms, 150 k-points, spin-polarised): from 25 s (bands at 1 k-point) to 97 s (bands at 303 k-points) on 16 vCPUs (AMD EPYC), summing to 5.4 min.", "BoltzTraP2, band interpolation and Boltzmann transport (18 atoms, 12 bands, 369 irreducible k-points): 6 s on 4 vCPUs (Intel Xeon).", "Together these used 87 vCPU-minutes."]}}